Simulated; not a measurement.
{"formula": "Ca3Fe4Si4", "space_group": "I-43m", "property": "plasma frequency and Fermi velocity", "method": {"name": "r²SCAN", "program": "The DFT code and BoltzTraP2 26.3.1", "known_error": "In our tests on 28 metals, its plasma frequencies missed the measured ones by 13% in the median and were mostly too high, most of all in the magnets Fe and FeSn, at 1.7 and 2.6 times the measured."}, "notes": ["BoltzTraP2 interpolated the bands from 35 irreducible k-points. The sums over the Fermi surface are at 300 K, without spin–orbit coupling. The plasma frequency is Drude's, unscreened. All electrons are taken to have one mean free path λ, which isn't calculated. Correlations that make electrons heavier are left out.", "These are the figures of the magnetic order that is given, and can change much with that order.", "The remaining notes are on the crystal's structure and ground state.", "r²SCAN puts the magnetic metals Cr, Fe and Co too low in energy beside many of their compounds, so one that has been made can seem unstable, most of all where that element is among its competing phases.", "r²SCAN can give a metal moments that are too large, or that the real one lacks, and can choose the wrong order."], "structure": {"cell": {"a": 7.326}, "sites": [["Ca", "6b", 0, 0.5, 0.5], ["Fe", "8c", 0.122, 0.122, 0.122], ["Si", "8c", 0.3058, 0.3058, 0.3058]], "relaxed_in": "r²SCAN", "starting_structure": "a calculated one from the Alexandria database"}, "values": {"plasma_frequency_eV": 1.07, "rms_fermi_velocity_1e5_m_per_s": 1.06, "resistivity_times_mean_free_path_1e-16_ohm_m2": 54.2}, "ground_state": {"method": "r²SCAN", "program": "dft", "energy_above_hull_meV_per_atom": 84, "magnetic_order": "antiferromagnetic"}, "notes_on_the_results": {"notes": ["On their own k-mesh, these sums have 0.70 states per eV and atom at the Fermi level."]}, "run_times": {"this_property": ["r²SCAN single point with band energies, 3 runs (22 atoms, 256 k-points, spin-polarised): from 17 s (bands at 19 k-points) to 2.3 min (bands at 320 k-points) on 16 vCPUs (AMD EPYC), summing to 3.1 min.", "BoltzTraP2, band interpolation and Boltzmann transport, 2 runs (22 atoms, 16 bands): 3 s (35 irreducible k-points) and 4 s (19 irreducible k-points) on 4 vCPUs (AMD EPYC).", "Together these used 50 vCPU-minutes."]}}